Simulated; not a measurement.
{"formula": "Hf2N2Se", "space_group": "P6_3/mmc", "property": "point defect", "of": {"defect": "O on N's site"}, "method": {"name": "HSE06 supercell at one k-point, with the atoms held where r²SCAN left them after a search in PBEsol, and corrected for its size", "program": "VASP 6.6.1, with our DFT code for the band gap and the permittivities, and pydefect 0.10.1 for the correction"}, "notes": ["Charges from +1 to −1 were calculated, in a supercell of 70 atoms whose images lie 9.6 Å apart. There, at one mean-value k-point, away from Γ, VASP relaxed ten defect structures with PBEsol, and then, with r²SCAN, the best at each charge that the defect held. A relaxation stops, often at its first step in the second functional, once it is predicted to gain under 4 meV more in the first or 8 meV in the second, and that gain is counted. One that runs out of steps may have up to 50 meV left. The size correction (after Kumagai and Oba) uses a static permittivity of 18 to 28 by axis.", "Only the nearest neighbours are listed, so longer bonds may be left out.", "A shallow level's depth isn't the hybrid's own, since the model takes its mass and permittivity from the study in r²SCAN."], "caution": "Some of these results are doubtful; see the notes after them.", "structure": {"cell": {"a": 3.616, "c": 13.185}, "sites": [["Hf", "4f", "1/3", "2/3", 0.0981], ["N", "4f", "1/3", "2/3", 0.5659], ["Se", "2b", 0, 0, 0.25]], "relaxed_in": "r²SCAN", "starting_structure": "a calculated one from the Open Quantum Materials Database"}, "values": {"host_band_gap_eV": 1.47, "stable_charges": [1, 0], "transition_levels": [{"charges": "+1/0", "above_valence_band_eV": 1.46, "below_conduction_band_eV": 0.01, "kind": "shallow donor"}]}, "ground_state": {"method": "r²SCAN", "program": "our DFT code", "energy_above_hull_meV_per_atom": 0, "magnetic_order": "none"}, "notes_on_the_results": {"notes": ["VASP then ran HSE06 on two of the defect's structures and on the perfect cell, with the atoms held. Those are the states that were stable in r²SCAN or might become so, and the hybrid hasn't tested any other charge. The valence-band top is the perfect cell's highest level, moved by r²SCAN's step from its k-point to the true top, and the gap of 1.5 eV is HSE06's by our DFT code. These values leave out spin–orbit coupling, which narrows the ground state's gap by 0.04 eV.", "As the Fermi level rises through the gap, the defect's charge goes from +1 to 0. (+1/0) is shallow: no deeper state of its electron was found, and a hydrogen-like model with a calculated band mass of 0.43 free-electron masses binds it by roughly 0.014 eV. No negative state was found to be stable in the gap.", "Counting from the valence-band top, the study from r²SCAN's energies, in the same gap, has (+1/0) shallow, about 0.014 eV from the conduction-band bottom by a hydrogen-like model.", "At a charge of +1, it has 4 Hf at 2.17 to 2.25 Å, where N had 4 Hf at 2.13 to 2.16 Å.", "At a charge of −1 the extra electrons spread widely from each of the search's usual starting structures that settled in PBEsol, whose conduction band lies too low. So four distorted starting structures were relaxed again at a k-point where that band lies 0.94 eV higher. None gave a settled structure with those electrons localised in the gap. A DX centre isn't ruled out.", "The remaining notes are on the crystal's structure and ground state.", "An estimate puts this formula's other structure higher. It rests on a stored DFT result in VASP's r²SCAN+rVV10, shifted by a fit to the scale of our DFT code's r²SCAN. Only the shift depends on a structure that a learned potential relaxed.", "At its size, the gap in r²SCAN is typically 20 to 40% too narrow, by our tests, and can be under half the real one."], "on_the_method": {"known_error": "Twenty donors' levels were 0.13 eV from measured ones on average, but the eight deeper than 0.1 eV were 0.3 off and the worst 1.2."}}, "run_times": {"this_property": ["Our DFT code, r²SCAN single point (10 atoms, 98 k-points): 5 s on 4 vCPUs (AMD EPYC).", "Our DFT code, HSE06 single point with band energies (10 atoms, 128 k-points, bands at 1 k-point): 47 s on 16 vCPUs (AMD EPYC).", "Our DFT code, r²SCAN single point with band energies (10 atoms, 192 k-points, bands at 4 k-points): 5 s on 4 vCPUs (AMD EPYC).", "Our DFT code, r²SCAN DFPT Γ-point phonons, permittivity and Born charges with their ground state (10 atoms, 128 k-points, further k-points of its own for the field's response): 25 s on 16 vCPUs (AMD EPYC).", "pydefect, finite-size charge corrections, 10 runs: 2 to 3 s each on 4 vCPUs, summing to 27 s.", "Its runs, timed or not, include those on the perfect crystal, and the semilocal search for the defect's structures."]}}